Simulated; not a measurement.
{"formula": "SrAuF6", "space_group": "P-1", "property": "band gap", "method": {"name": "HSE06, without phonons or spin–orbit coupling, but for the values that name the coupling", "program": "dft", "known_error": "We have no test on such magnets, and in our tests on 44 magnetic insulators of 3d metals HSE06 missed the measured gap by 0.7 eV on average."}, "notes": ["Whether the gap is direct is judged in the zone of the magnetic cell, which is twice as large as the crystal's primitive cell and folds its bands.", "That is with the moments along c, and is only an estimate, since a magnet's band edges may be other states in the two methods.", "The remaining notes are on the crystal's structure and ground state.", "r²SCAN can choose the wrong magnetic order, or give one to a crystal that really has none."], "caution": "The crystal's structure or ground state is in some doubt; see the notes after the results.", "structure": {"cell": {"a": 4.471, "b": 4.907, "c": 6.111, "alpha": 99.79, "beta": 126.61, "gamma": 83.1}, "sites": [["Sr", "1a", 0, 0, 0], ["Au", "1g", 0, 0.5, 0.5], ["F", "2i", 0.1181, 0.5644, 0.2558], ["F", "2i", 0.2821, 0.1549, 0.5413], ["F", "2i", 0.4177, 0.7561, 0.8645]], "relaxed_in": "r²SCAN", "starting_structure": "a calculated one from the Alexandria database"}, "values": {"band_gap_eV": 2.58, "gap_type": "indirect, but nearly direct", "least_direct_gap_eV": 2.61, "band_gap_with_spin_orbit_eV": 2.52, "sizes_of_the_largest_moments_within_atomic_spheres_μB": {"Au": 0.41, "F": 0.21}}, "ground_state": {"method": "r²SCAN", "program": "dft", "energy_above_hull_meV_per_atom": 26, "band_gap_eV": 1.21, "band_gap_with_spin_orbit_eV": 1.15, "magnetic_order": "antiferromagnetic"}, "notes_on_the_results": {"notes": ["The gap with spin–orbit coupling is HSE06's, less the 0.06 eV that the coupling takes from the gap in r²SCAN on this structure.", "The remaining notes are on the crystal's structure and ground state.", "The crystal's relaxation moved far from the starting structure."]}, "run_times": {"this_property": ["HSE06 single point with band energies (16 atoms, 36 k-points, bands at 13 k-points, spin-polarised): 36 s on 16 vCPUs (AMD EPYC)."]}}